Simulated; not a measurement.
{"formula": "C3H4KN7O", "space_group": "P2_1", "property": "second-order optical susceptibility", "method": {"name": "r²SCAN perturbation theory to third order, for the electrons at low frequency with the ions held, on the structure from r²SCAN+rVV10", "program": "The DFT code, with our own scripts for the figures over directions", "known_error": "In our tests on 17 crystals with gaps over 1.5 eV in r²SCAN, a main entry was typically 15% from the one measured with infrared light and at worst 3 times it, in NaNO₂, and small entries were far rougher."}, "notes": ["The response has local fields but no excitons, and keeps r²SCAN's own gap, which is about 4.4 eV on its k-mesh, though a mesh can miss the band edges.", "d is half of χ⁽²⁾, in Voigt's notation with x along a, y along b and z normal to both. Symmetry, and Kleinman's at low frequency, gives the entries that aren't listed, and all change sign in the inverted crystal.", "A powder's d is Kurtz and Perry's root mean square over orientations, which ignores phase matching. The largest d is a size, without its sign.", "Miller's ratio is the powder's d over the cube of the mean linear susceptibility.", "The groups that contain hydrogen are held in one orientation here. In a real crystal such groups often turn or are disordered, which can average their share of the effect away.", "The remaining notes are on the crystal's structure and ground state.", "The gap in r²SCAN+rVV10 is typically 20 to 30% too narrow, by our tests."], "values": {"powder_d_pm_per_V": 0.37, "largest_d_with_pump_and_harmonic_polarised_alike_pm_per_V": 0.82, "light_polarised_for_that_d": "along b", "d_pm_per_V": {"d22": -0.82, "d23": 0.36, "d16": 0.09, "d14": 0.0}, "refractive_indices_for_light_polarised": {"at θ = 68° from z and φ = 180° from x": 1.447, "along b": 1.638, "at θ = 22° from z and φ = 0° from x": 1.779}, "miller_ratio_pm_per_V": 0.083}, "structure": {"cell": {"a": 3.61, "b": 12.369, "c": 7.589, "beta": 94.21}, "sites": [["K", "2a", 0.0134, 0, 0.165], ["C", "2a", 0.2068, 0.7942, 0.8429], ["C", "2a", 0.3597, 0.142, 0.8106], ["C", "2a", 0.3934, 0.7506, 0.0027], ["O", "2a", 0.4762, 0.5459, 0.5735], ["N", "2a", 0.038, 0.3092, 0.4167], ["N", "2a", 0.0788, 0.4017, 0.3354], ["N", "2a", 0.0725, 0.895, 0.8292], ["N", "2a", 0.1398, 0.739, 0.6923], ["N", "2a", 0.3669, 0.2399, 0.738], ["N", "2a", 0.4906, 0.6449, 0.024], ["N", "2a", 0.4778, 0.8116, 0.1445], ["H", "2a", 0.2544, 0.2661, 0.6133], ["H", "2a", 0.2491, 0.0714, 0.7418], ["H", "2a", 0.3308, 0.5062, 0.4805], ["H", "2a", 0.3495, 0.6145, 0.5917]], "relaxed_in": "r²SCAN+rVV10", "starting_structure": "a measured one from the Crystallography Open Database"}, "ground_state": {"method": "r²SCAN+rVV10", "program": "dft", "energy_above_hull_meV_per_atom": 187, "magnetic_order": "none"}, "run_times": {"this_property": ["r²SCAN DFPT Raman tensors and χ⁽²⁾ with their ground state (32 atoms, 20 k-points, 36-point k-mesh for the density and further k-points of its own for the field's response): 58 s on 16 vCPUs (AMD EPYC)."]}}